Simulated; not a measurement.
{"formula": "Ni6Zn2C", "space_group": "P4/mmm", "property": "band gap", "method": {"name": "HSE06, without phonons or spin–orbit coupling", "program": "dft", "known_error": "In our tests HSE06 closed several narrow gaps, of up to 0.3 eV, and an optical one of 0.75 eV. A zero can also be false where the real crystal has a lower symmetry."}, "caution": "The crystal's structure or ground state is in some doubt; see the notes after the results.", "values": {"band_gap_eV": 0.0, "sizes_of_the_largest_moments_within_atomic_spheres_μB": {"Ni": 0.68}}, "structure": {"cell": {"a": 3.709, "c": 6.942}, "sites": [["Ni", "2e", 0, 0.5, 0.5], ["Ni", "2f", 0, 0.5, 0], ["Ni", "2g", 0, 0, 0.2649], ["Zn", "2h", 0.5, 0.5, 0.2621], ["C", "1a", 0, 0, 0]], "relaxed_in": "r²SCAN", "starting_structure": "a calculated one from the Alexandria database"}, "ground_state": {"method": "r²SCAN", "program": "dft", "energy_above_hull_meV_per_atom": 63, "band_gap_eV": 0.0, "magnetic_order": "antiferromagnetic", "kind_of_order_is_decided_in_this_method": false}, "notes_on_the_results": {"notes": ["The remaining notes are on the crystal's structure and ground state.", "The crystal lies 63 meV per atom above another structure of this formula, one built by analogy with a form of Ni₆Zn₂N, in space group Fm-3m.", "The magnetic order is undecided, since the lowest states are too close to rank with confidence. Only some starts reach its moments, and DFT often gives such a metal moments that the real one lacks, so this one's may not be real."]}, "run_times": {"this_property": ["HSE06 single point with band energies (18 atoms, 98 k-points, bands at 9 k-points, spin-polarised): 1.9 min on 16 vCPUs (AMD EPYC)."]}}